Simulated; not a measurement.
{"material": "amorphous Y₀.₇Al₀.₃O₁.₅ on GaN", "family": "amorphous insulators on GaN and silicon carbide", "design": {"channel": "GaN", "host": "Y", "guest": "Al", "share": 0.3, "nitrogen": 0}, "what": "one periodic stack of amorphous Y₀.₇Al₀.₃O₁.₅ and GaN(0001), with two interfaces", "formula": "Al13Ga120Y31H18N120O75", "method": "Quenched from the melt with the learned potential PET-MAD, and partly relaxed in r²SCAN with the channel's inner planes held. The barriers use this stack's line-up, HSE06 edges for the channel, and dielectric-dependent PBE0 edges for the vibrating glass. The channel is two mirrored halves, whose backs are capped with hydrogen and face each other across a gap.", "check_against_measurements": {"summary": "Barriers for holes were compared with 18 photoemission values from three groups, mostly of simple oxides on GaN. A change of insulator within one group's values was 0.63 eV off, against 1.03 eV for predicting no change, but among the metal oxides alone it was hardly better than predicting no change. Barriers for electrons failed the same check (1.6 eV off, no better than no change), and oxynitrides, the interface's own dipole and the other properties are unchecked.", "properties": {"barrier for holes": {"bar": "missed, with an error in a change of 0.63 eV, where 0.5 was allowed and predicting no change gives 1.03", "least_change_taken_as_resolved": "0.65 eV"}}, "failed": {"barrier for electrons": "an error in a change of 1.63 eV, against a bar of 0.50 and 1.60 for predicting no change"}}, "known_limit": "Against 12 measured cases on GaN and SiC, ten of this method's conduction edges were within about 0.8 eV, as often high as low. MgO's was about 3 eV too low, and that of an oxide of Al and Ti 1.5 eV too high. So a change in the barrier for electrons between insulators was no better than predicting none.", "caveats": ["By our own rule, a cell is partly crystallised if its cations' strongest Bragg peak is over half a perfect crystal's. Glassy ones have 0.15 to 0.4 of it, and some lie between.", "The hybrid's gaps of these glasses can miss those of real films by about 2 eV either way. Silica's is 9.9 eV against a measured 8.9 (Afanas'ev and Stesmans, 2000), and MgO's barriers on GaN are 2.3 eV for holes and 0.1 for electrons, against a measured 1.2 and 2.8 (Supardan and colleagues, 2019)."], "quench_ps": 13.8, "partly_crystallised": false, "strongest_bragg_peak_of_the_cations": 0.255, "barriers_ev": {"electrons": 1.337, "holes": 1.38}, "r2scan_gap_at_one_k_point_ev": 2.041, "largest_force_left_ev_angstrom": 0.059, "structure_from_learned_potential": {"lattice_angstrom": [[9.567, 5.524, 0.0], [-9.567, 5.524, 0.0], [0.0, 0.0, 46.408]], "sites_fractional": [["Ga", 0.0038, 0.5007, 0.6042], ["Ga", 0.1651, 0.8467, 0.6064], ["Ga", 0.996, 0.0008, 0.6083], ["Ga", 0.1599, 0.3371, 0.6073], ["Ga", 0.3336, 0.6747, 0.607], ["Ga", 0.3373, 0.1648, 0.5945], ["Ga", 0.4781, 0.4805, 0.6026], ["Ga", 0.6687, 0.8278, 0.6051], ["Ga", 0.499, 0.9958, 0.6041], ["Ga", 0.674, 0.3463, 0.6038], ["Ga", 0.8407, 0.6697, 0.6037], ["Ga", 0.8284, 0.1682, 0.6038], ["N", 0.168, 0.6774, 0.5923], ["N", 0.3357, 0.9976, 0.5888], ["N", 0.1682, 0.1691, 0.5932], ["N", 0.3233, 0.5022, 0.5912], ["N", 0.5035, 0.8322, 0.5909], ["N", 0.5034, 0.3318, 0.5878], ["N", 0.6593, 0.6531, 0.5922], ["N", 0.8325, 0.9999, 0.5915], ["N", 0.661, 0.1702, 0.5908], ["N", 0.8404, 0.5046, 0.5895], ["N", 0.999, 0.8415, 0.5905], ["N", 0.9978, 0.3306, 0.59], ["Ga", 0.1672, 0.6685, 0.5498], ["Ga", 0.3335, 0.9967, 0.5471], ["Ga", 0.1633, 0.1668, 0.5487], ["Ga", 0.331, 0.5008, 0.549], ["Ga", 0.5004, 0.8324, 0.549], ["Ga", 0.503, 0.3353, 0.5464], ["Ga", 0.6661, 0.665, 0.5493], ["Ga", 0.8333, 0.9997, 0.5493], ["Ga", 0.6657, 0.1671, 0.5488], ["Ga", 0.8348, 0.5008, 0.5481], ["Ga", 0.0004, 0.8349, 0.5489], ["Ga", 0.9997, 0.3331, 0.5486], ["N", 0.0, 0.5, 0.5348], ["N", 0.1667, 0.8333, 0.5348], ["N", 0.0, 0.0, 0.5348], ["N", 0.1667, 0.3333, 0.5348], ["N", 0.3333, 0.6667, 0.5348], ["N", 0.3333, 0.1667, 0.5348], ["N", 0.5, 0.5, 0.5348], ["N", 0.6667, 0.8333, 0.5348], ["N", 0.5, 0.0, 0.5348], ["N", 0.6667, 0.3333, 0.5348], ["N", 0.8333, 0.6667, 0.5348], ["N", 0.8333, 0.1667, 0.5348], ["Ga", 0.0, 0.5, 0.4927], ["Ga", 0.1667, 0.8333, 0.4927], ["Ga", 0.0, 0.0, 0.4927], ["Ga", 0.1667, 0.3333, 0.4927], ["Ga", 0.3333, 0.6667, 0.4927], ["Ga", 0.3333, 0.1667, 0.4927], ["Ga", 0.5, 0.5, 0.4927], ["Ga", 0.6667, 0.8333, 0.4927], ["Ga", 0.5, 0.0, 0.4927], ["Ga", 0.6667, 0.3333, 0.4927], ["Ga", 0.8333, 0.6667, 0.4927], ["Ga", 0.8333, 0.1667, 0.4927], ["N", 0.1667, 0.6667, 0.4789], ["N", 0.3333, 1.0, 0.4789], ["N", 0.1667, 0.1667, 0.4789], ["N", 0.3333, 0.5, 0.4789], ["N", 0.5, 0.8333, 0.4789], ["N", 0.5, 0.3333, 0.4789], ["N", 0.6667, 0.6667, 0.4789], ["N", 0.8333, 1.0, 0.4789], ["N", 0.6667, 0.1667, 0.4789], ["N", 0.8333, 0.5, 0.4789], ["N", 0.0, 0.8333, 0.4789], ["N", 1.0, 0.3333, 0.4789], ["Ga", 0.1667, 0.6667, 0.4367], ["Ga", 0.3333, 1.0, 0.4367], ["Ga", 0.1667, 0.1667, 0.4367], ["Ga", 0.3333, 0.5, 0.4367], ["Ga", 0.5, 0.8333, 0.4367], ["Ga", 0.5, 0.3333, 0.4367], ["Ga", 0.6667, 0.6667, 0.4367], ["Ga", 0.8333, 1.0, 0.4367], ["Ga", 0.6667, 0.1667, 0.4367], ["Ga", 0.8333, 0.5, 0.4367], ["Ga", 0.0, 0.8333, 0.4367], ["Ga", 1.0, 0.3333, 0.4367], ["N", 0.0, 0.5, 0.4229], ["N", 0.1667, 0.8333, 0.4229], ["N", 0.0, 0.0, 0.4229], ["N", 0.1667, 0.3333, 0.4229], ["N", 0.3333, 0.6667, 0.4229], ["N", 0.3333, 0.1667, 0.4229], ["N", 0.5, 0.5, 0.4229], ["N", 0.6667, 0.8333, 0.4229], ["N", 0.5, 0.0, 0.4229], ["N", 0.6667, 0.3333, 0.4229], ["N", 0.8333, 0.6667, 0.4229], ["N", 0.8333, 0.1667, 0.4229], ["Ga", 0.0, 0.5, 0.3807], ["Ga", 0.1667, 0.8333, 0.3807], ["Ga", 0.0, 0.0, 0.3807], ["Ga", 0.1667, 0.3333, 0.3807], ["Ga", 0.3333, 0.6667, 0.3807], ["Ga", 0.3333, 0.1667, 0.3807], ["Ga", 0.5, 0.5, 0.3807], ["Ga", 0.6667, 0.8333, 0.3807], ["Ga", 0.5, 0.0, 0.3807], ["Ga", 0.6667, 0.3333, 0.3807], ["Ga", 0.8333, 0.6667, 0.3807], ["Ga", 0.8333, 0.1667, 0.3807], ["N", 0.1667, 0.6667, 0.3669], ["N", 0.3333, 1.0, 0.3669], ["N", 0.1667, 0.1667, 0.3669], ["N", 0.3333, 0.5, 0.3669], ["N", 0.5, 0.8333, 0.3669], ["N", 0.5, 0.3333, 0.3669], ["N", 0.6667, 0.6667, 0.3669], ["N", 0.8333, 1.0, 0.3669], ["N", 0.6667, 0.1667, 0.3669], ["N", 0.8333, 0.5, 0.3669], ["N", 0.0, 0.8333, 0.3669], ["N", 1.0, 0.3333, 0.3669], ["H", 0.3333, 1.0, 0.345], ["H", 0.1667, 0.1667, 0.345], ["H", 0.3333, 0.5, 0.345], ["H", 0.5, 0.8333, 0.345], ["H", 0.6667, 0.6667, 0.345], ["H", 0.6667, 0.1667, 0.345], ["H", 0.8333, 0.5, 0.345], ["H", 0.0, 0.8333, 0.345], ["H", 1.0, 0.3333, 0.345], ["Ga", 0.0067, 0.4976, 0.9992], ["Ga", 0.165, 0.8308, 0.9995], ["Ga", 0.995, 0.0004, 0.0021], ["Ga", 0.1665, 0.3264, 0.9979], ["Ga", 0.3356, 0.6619, 0.9984], ["Ga", 0.3289, 0.1608, 0.0022], ["Ga", 0.4989, 0.497, 0.0022], ["Ga", 0.6668, 0.8376, 0.9988], ["Ga", 0.4985, 0.002, 0.9998], ["Ga", 0.6659, 0.3333, 0.9986], ["Ga", 0.8321, 0.6659, 0.9968], ["Ga", 0.8289, 0.1719, 0.0002], ["N", 0.1695, 0.666, 0.0128], ["N", 0.3304, 0.9944, 0.0145], ["N", 0.1639, 0.1638, 0.015], ["N", 0.3305, 0.4962, 0.0137], ["N", 0.4985, 0.833, 0.0125], ["N", 0.4996, 0.329, 0.0142], ["N", 0.6689, 0.6699, 0.0128], ["N", 0.8288, 0.0035, 0.014], ["N", 0.6624, 0.1679, 0.0142], ["N", 0.8362, 0.5004, 0.0115], ["N", 0.997, 0.8303, 0.0127], ["N", 0.0013, 0.3309, 0.0134], ["Ga", 0.1674, 0.6666, 0.0554], ["Ga", 0.3331, 0.9989, 0.0562], ["Ga", 0.1664, 0.1672, 0.0564], ["Ga", 0.3322, 0.4994, 0.0557], ["Ga", 0.4998, 0.8331, 0.0552], ["Ga", 0.5006, 0.3326, 0.0562], ["Ga", 0.668, 0.668, 0.0554], ["Ga", 0.8322, 0.0005, 0.056], ["Ga", 0.666, 0.167, 0.056], ["Ga", 0.8338, 0.5003, 0.0548], ["Ga", 0.9995, 0.8323, 0.0554], ["Ga", 0.0007, 0.333, 0.0555], ["N", 0.0, 0.5, 0.0698], ["N", 0.1667, 0.8333, 0.0698], ["N", 0.0, 0.0, 0.0698], ["N", 0.1667, 0.3333, 0.0698], ["N", 0.3333, 0.6667, 0.0698], ["N", 0.3333, 0.1667, 0.0698], ["N", 0.5, 0.5, 0.0698], ["N", 0.6667, 0.8333, 0.0698], ["N", 0.5, 0.0, 0.0698], ["N", 0.6667, 0.3333, 0.0698], ["N", 0.8333, 0.6667, 0.0698], ["N", 0.8333, 0.1667, 0.0698], ["Ga", 0.0, 0.5, 0.1119], ["Ga", 0.1667, 0.8333, 0.1119], ["Ga", 0.0, 0.0, 0.1119], ["Ga", 0.1667, 0.3333, 0.1119], ["Ga", 0.3333, 0.6667, 0.1119], ["Ga", 0.3333, 0.1667, 0.1119], ["Ga", 0.5, 0.5, 0.1119], ["Ga", 0.6667, 0.8333, 0.1119], ["Ga", 0.5, 0.0, 0.1119], ["Ga", 0.6667, 0.3333, 0.1119], ["Ga", 0.8333, 0.6667, 0.1119], ["Ga", 0.8333, 0.1667, 0.1119], ["N", 0.1667, 0.6667, 0.1257], ["N", 0.3333, 1.0, 0.1257], ["N", 0.1667, 0.1667, 0.1257], ["N", 0.3333, 0.5, 0.1257], ["N", 0.5, 0.8333, 0.1257], ["N", 0.5, 0.3333, 0.1257], ["N", 0.6667, 0.6667, 0.1257], ["N", 0.8333, 1.0, 0.1257], ["N", 0.6667, 0.1667, 0.1257], ["N", 0.8333, 0.5, 0.1257], ["N", 0.0, 0.8333, 0.1257], ["N", 1.0, 0.3333, 0.1257], ["Ga", 0.1667, 0.6667, 0.1679], ["Ga", 0.3333, 1.0, 0.1679], ["Ga", 0.1667, 0.1667, 0.1679], ["Ga", 0.3333, 0.5, 0.1679], ["Ga", 0.5, 0.8333, 0.1679], ["Ga", 0.5, 0.3333, 0.1679], ["Ga", 0.6667, 0.6667, 0.1679], ["Ga", 0.8333, 1.0, 0.1679], ["Ga", 0.6667, 0.1667, 0.1679], ["Ga", 0.8333, 0.5, 0.1679], ["Ga", 0.0, 0.8333, 0.1679], ["Ga", 1.0, 0.3333, 0.1679], ["N", 0.0, 0.5, 0.1817], ["N", 0.1667, 0.8333, 0.1817], ["N", 0.0, 0.0, 0.1817], ["N", 0.1667, 0.3333, 0.1817], ["N", 0.3333, 0.6667, 0.1817], ["N", 0.3333, 0.1667, 0.1817], ["N", 0.5, 0.5, 0.1817], ["N", 0.6667, 0.8333, 0.1817], ["N", 0.5, 0.0, 0.1817], ["N", 0.6667, 0.3333, 0.1817], ["N", 0.8333, 0.6667, 0.1817], ["N", 0.8333, 0.1667, 0.1817], ["Ga", 0.0, 0.5, 0.2239], ["Ga", 0.1667, 0.8333, 0.2239], ["Ga", 0.0, 0.0, 0.2239], ["Ga", 0.1667, 0.3333, 0.2239], ["Ga", 0.3333, 0.6667, 0.2239], ["Ga", 0.3333, 0.1667, 0.2239], ["Ga", 0.5, 0.5, 0.2239], ["Ga", 0.6667, 0.8333, 0.2239], ["Ga", 0.5, 0.0, 0.2239], ["Ga", 0.6667, 0.3333, 0.2239], ["Ga", 0.8333, 0.6667, 0.2239], ["Ga", 0.8333, 0.1667, 0.2239], ["N", 0.1667, 0.6667, 0.2376], ["N", 0.3333, 1.0, 0.2376], ["N", 0.1667, 0.1667, 0.2376], ["N", 0.3333, 0.5, 0.2376], ["N", 0.5, 0.8333, 0.2376], ["N", 0.5, 0.3333, 0.2376], ["N", 0.6667, 0.6667, 0.2376], ["N", 0.8333, 1.0, 0.2376], ["N", 0.6667, 0.1667, 0.2376], ["N", 0.8333, 0.5, 0.2376], ["N", 0.0, 0.8333, 0.2376], ["N", 1.0, 0.3333, 0.2376], ["H", 0.3333, 1.0, 0.2596], ["H", 0.1667, 0.1667, 0.2596], ["H", 0.3333, 0.5, 0.2596], ["H", 0.5, 0.8333, 0.2596], ["H", 0.6667, 0.6667, 0.2596], ["H", 0.6667, 0.1667, 0.2596], ["H", 0.8333, 0.5, 0.2596], ["H", 0.0, 0.8333, 0.2596], ["H", 1.0, 0.3333, 0.2596], ["O", 0.1463, 0.3211, 0.6474], ["Y", 0.8904, 0.2398, 0.7937], ["O", 0.0132, 0.4173, 0.7608], ["Y", 0.5441, 0.8425, 0.6728], ["O", 0.7384, 0.7328, 0.8933], ["O", 0.161, 0.6178, 0.8428], ["Y", 0.9377, 0.8548, 0.6811], ["Y", 0.1321, 0.994, 0.939], ["O", 0.8509, 0.9604, 0.7059], ["Y", 0.1912, 0.516, 0.6741], ["Y", 0.2615, 0.8769, 0.6798], ["O", 0.9769, 0.0007, 0.9625], ["Al", 0.6751, 0.3067, 0.8818], ["Al", 0.8512, 0.699, 0.786], ["O", 0.1662, 0.8334, 0.9586], ["O", 0.7523, 0.0136, 0.8037], ["O", 0.9105, 0.7409, 0.7501], ["Y", 0.4401, 0.3111, 0.9352], ["Y", 0.572, 0.9688, 0.8715], ["Y", 0.1509, 0.9101, 0.7541], ["O", 0.1817, 0.9344, 0.6415], ["O", 0.7483, 0.9448, 0.8589], ["O", 0.6714, 0.0759, 0.6928], ["Al", 0.0696, 0.8745, 0.8277], ["O", 0.471, 0.4904, 0.9065], ["Y", 0.0194, 0.4122, 0.8605], ["O", 0.4972, 0.0163, 0.9594], ["O", 0.3418, 0.6329, 0.7959], ["O", 0.2247, 0.2272, 0.7042], ["Y", 0.8351, 0.0404, 0.9363], ["O", 0.0149, 0.4812, 0.6425], ["Y", 0.3455, 0.0863, 0.8698], ["O", 0.3094, 0.1394, 0.963], ["Al", 0.3763, 0.2167, 0.7146], ["O", 0.1518, 0.9973, 0.7991], ["O", 0.7788, 0.6331, 0.6934], ["O", 0.4171, 0.8613, 0.7095], ["O", 0.2035, 0.754, 0.7635], ["O", 0.7888, 0.3943, 0.7151], ["O", 0.3089, 0.3586, 0.7712], ["O", 0.6794, 0.8021, 0.6441], ["O", 0.7995, 0.1662, 0.7454], ["O", 0.5093, 0.4877, 0.9634], ["O", 0.3431, 0.6571, 0.9577], ["Y", 0.3337, 0.8266, 0.9367], ["Y", 0.1893, 0.4729, 0.9314], ["Al", 0.4191, 0.7269, 0.8285], ["O", 0.7038, 0.524, 0.7845], ["Y", 0.5641, 0.5533, 0.8655], ["O", 0.0119, 0.1338, 0.7694], ["Y", 0.6527, 0.3484, 0.8177], ["O", 0.7834, 0.8094, 0.7903], ["Al", 0.5894, 0.0028, 0.7964], ["O", 0.5596, 0.9149, 0.7624], ["O", 0.5761, 0.7058, 0.8281], ["O", 0.171, 0.3142, 0.9586], ["O", 0.848, 0.3796, 0.8944], ["O", 0.1127, 0.3226, 0.8915], ["O", 0.6297, 0.1739, 0.7885], ["O", 0.5598, 0.6367, 0.746], ["Al", 0.8546, 0.8884, 0.8759], ["Y", 0.6099, 0.1806, 0.6627], ["O", 0.8805, 0.4033, 0.8201], ["O", 0.5537, 0.2249, 0.91], ["Y", 0.0942, 0.5903, 0.7979], ["O", 0.2897, 0.5232, 0.7213], ["O", 0.6772, 0.4446, 0.8625], ["O", 0.1891, 0.1423, 0.8529], ["O", 0.6696, 0.328, 0.9573], ["Al", 0.637, 0.158, 0.9403], ["O", 0.9905, 0.7162, 0.8067], ["Y", 0.8735, 0.5005, 0.9355], ["O", 0.6762, 0.8506, 0.9582], ["Y", 0.9016, 0.1409, 0.6766], ["O", 0.6901, 0.3892, 0.6435], ["O", 0.0055, 0.3326, 0.703], ["O", 0.36, 0.9181, 0.8933], ["Y", 0.8982, 0.5314, 0.6723], ["O", 0.6726, 0.0614, 0.9123], ["O", 0.3776, 0.1034, 0.7406], ["Al", 0.8968, 0.3372, 0.7309], ["O", 0.0278, 0.4927, 0.959], ["O", 0.0003, 0.034, 0.6485], ["O", 0.4303, 0.4002, 0.6393], ["O", 0.7986, 0.1807, 0.9606], ["O", 0.4796, 0.978, 0.6438], ["Y", 0.6391, 0.6621, 0.9369], ["O", 0.4757, 0.9061, 0.8233], ["Y", 0.1944, 0.2155, 0.8081], ["Y", 0.8079, 0.9576, 0.7538], ["O", 0.1635, 0.6399, 0.9037], ["O", 0.9122, 0.8672, 0.8415], ["O", 0.1107, 0.6556, 0.6873], ["O", 0.4038, 0.7371, 0.8664], ["O", 0.0646, 0.3048, 0.8239], ["Y", 0.627, 0.5767, 0.6582], ["O", 0.3425, 0.691, 0.6466], ["O", 0.2596, 0.1569, 0.906], ["O", 0.1824, 0.8705, 0.8545], ["O", 0.5007, 0.4012, 0.7155], ["O", 0.9787, 0.0184, 0.8994], ["Y", 0.7212, 0.5379, 0.7347], ["O", 0.1251, 0.9201, 0.7055], ["O", 0.4601, 0.3866, 0.8245], ["O", 0.4092, 0.1521, 0.6815], ["O", 0.8225, 0.6513, 0.9556], ["O", 0.8655, 0.682, 0.6429], ["O", 0.7913, 0.1664, 0.6419], ["Al", 0.1323, 0.1772, 0.8854], ["Y", 0.5686, 0.0774, 0.7346], ["Y", 0.2416, 0.1893, 0.6585], ["O", 0.5825, 0.1714, 0.855], ["Al", 0.7548, 0.872, 0.8236], ["O", 0.5025, 0.6305, 0.6855], ["Y", 0.366, 0.7212, 0.7485], ["Al", 0.4553, 0.5357, 0.7174], ["Y", 0.4931, 0.5398, 0.7903], ["Y", 0.1473, 0.3087, 0.7403], ["Al", 0.2394, 0.7476, 0.872]]}, "structure_after_r2scan": {"lattice_angstrom": [[9.567, 5.524, 0.0], [-9.567, 5.524, 0.0], [0.0, 0.0, 46.408]], "sites_fractional": [["Ga", 0.0011, 0.5001, 0.6049], ["Ga", 0.1654, 0.8491, 0.6065], ["Ga", 0.9934, 0.9999, 0.609], ["Ga", 0.1575, 0.3355, 0.6078], ["Ga", 0.3306, 0.6729, 0.6073], ["Ga", 0.3346, 0.1635, 0.596], ["Ga", 0.4749, 0.4775, 0.6029], ["Ga", 0.6662, 0.8273, 0.606], ["Ga", 0.4965, 0.9948, 0.6043], ["Ga", 0.6718, 0.3455, 0.6042], ["Ga", 0.8387, 0.6692, 0.6048], ["Ga", 0.8256, 0.1678, 0.6047], ["N", 0.1658, 0.6769, 0.5927], ["N", 0.3346, 0.9978, 0.5887], ["N", 0.1654, 0.1678, 0.5935], ["N", 0.3213, 0.5008, 0.5915], ["N", 0.5013, 0.831, 0.5914], ["N", 0.501, 0.3302, 0.5881], ["N", 0.6572, 0.6526, 0.5928], ["N", 0.8302, 0.9993, 0.5921], ["N", 0.6592, 0.1695, 0.591], ["N", 0.8383, 0.5046, 0.59], ["N", 0.9969, 0.8406, 0.5911], ["N", 0.9954, 0.3302, 0.5905], ["Ga", 0.1668, 0.6684, 0.55], ["Ga", 0.3336, 0.9973, 0.5472], ["Ga", 0.1632, 0.1667, 0.549], ["Ga", 0.3306, 0.5006, 0.5492], ["Ga", 0.5002, 0.8323, 0.5492], ["Ga", 0.5025, 0.3346, 0.5467], ["Ga", 0.6658, 0.6649, 0.5497], ["Ga", 0.833, 0.9998, 0.5497], ["Ga", 0.6655, 0.1671, 0.549], ["Ga", 0.8347, 0.501, 0.5485], ["Ga", 0.9999, 0.8347, 0.5492], ["Ga", 0.9994, 0.333, 0.5489], ["N", 0.0, 0.5, 0.5348], ["N", 0.1667, 0.8333, 0.5348], ["N", 0.0, 0.0, 0.5348], ["N", 0.1667, 0.3333, 0.5348], ["N", 0.3333, 0.6667, 0.5348], ["N", 0.3333, 0.1667, 0.5348], ["N", 0.5, 0.5, 0.5348], ["N", 0.6667, 0.8333, 0.5348], ["N", 0.5, 0.0, 0.5348], ["N", 0.6667, 0.3333, 0.5348], ["N", 0.8333, 0.6667, 0.5348], ["N", 0.8333, 0.1667, 0.5348], ["Ga", 0.0, 0.5, 0.4927], ["Ga", 0.1667, 0.8333, 0.4927], ["Ga", 0.0, 0.0, 0.4927], ["Ga", 0.1667, 0.3333, 0.4927], ["Ga", 0.3333, 0.6667, 0.4927], ["Ga", 0.3333, 0.1667, 0.4927], ["Ga", 0.5, 0.5, 0.4927], ["Ga", 0.6667, 0.8333, 0.4927], ["Ga", 0.5, 0.0, 0.4927], ["Ga", 0.6667, 0.3333, 0.4927], ["Ga", 0.8333, 0.6667, 0.4927], ["Ga", 0.8333, 0.1667, 0.4927], ["N", 0.1667, 0.6667, 0.4789], ["N", 0.3333, 1.0, 0.4789], ["N", 0.1667, 0.1667, 0.4789], ["N", 0.3333, 0.5, 0.4789], ["N", 0.5, 0.8333, 0.4789], ["N", 0.5, 0.3333, 0.4789], ["N", 0.6667, 0.6667, 0.4789], ["N", 0.8333, 1.0, 0.4789], ["N", 0.6667, 0.1667, 0.4789], ["N", 0.8333, 0.5, 0.4789], ["N", 0.0, 0.8333, 0.4789], ["N", 1.0, 0.3333, 0.4789], ["Ga", 0.1667, 0.6667, 0.4367], ["Ga", 0.3333, 1.0, 0.4367], ["Ga", 0.1667, 0.1667, 0.4367], ["Ga", 0.3333, 0.5, 0.4367], ["Ga", 0.5, 0.8333, 0.4367], ["Ga", 0.5, 0.3333, 0.4367], ["Ga", 0.6667, 0.6667, 0.4367], ["Ga", 0.8333, 1.0, 0.4367], ["Ga", 0.6667, 0.1667, 0.4367], ["Ga", 0.8333, 0.5, 0.4367], ["Ga", 0.0, 0.8333, 0.4367], ["Ga", 1.0, 0.3333, 0.4367], ["N", 0.0, 0.5, 0.4229], ["N", 0.1667, 0.8333, 0.4229], ["N", 0.0, 0.0, 0.4229], ["N", 0.1667, 0.3333, 0.4229], ["N", 0.3333, 0.6667, 0.4229], ["N", 0.3333, 0.1667, 0.4229], ["N", 0.5, 0.5, 0.4229], ["N", 0.6667, 0.8333, 0.4229], ["N", 0.5, 0.0, 0.4229], ["N", 0.6667, 0.3333, 0.4229], ["N", 0.8333, 0.6667, 0.4229], ["N", 0.8333, 0.1667, 0.4229], ["Ga", 0.0, 0.5, 0.3807], ["Ga", 0.1667, 0.8333, 0.3807], ["Ga", 0.0, 0.0, 0.3807], ["Ga", 0.1667, 0.3333, 0.3807], ["Ga", 0.3333, 0.6667, 0.3807], ["Ga", 0.3333, 0.1667, 0.3807], ["Ga", 0.5, 0.5, 0.3807], ["Ga", 0.6667, 0.8333, 0.3807], ["Ga", 0.5, 0.0, 0.3807], ["Ga", 0.6667, 0.3333, 0.3807], ["Ga", 0.8333, 0.6667, 0.3807], ["Ga", 0.8333, 0.1667, 0.3807], ["N", 0.1667, 0.6667, 0.3669], ["N", 0.3333, 1.0, 0.3669], ["N", 0.1667, 0.1667, 0.3669], ["N", 0.3333, 0.5, 0.3669], ["N", 0.5, 0.8333, 0.3669], ["N", 0.5, 0.3333, 0.3669], ["N", 0.6667, 0.6667, 0.3669], ["N", 0.8333, 1.0, 0.3669], ["N", 0.6667, 0.1667, 0.3669], ["N", 0.8333, 0.5, 0.3669], ["N", 0.0, 0.8333, 0.3669], ["N", 1.0, 0.3333, 0.3669], ["H", 0.3333, 1.0, 0.345], ["H", 0.1667, 0.1667, 0.345], ["H", 0.3333, 0.5, 0.345], ["H", 0.5, 0.8333, 0.345], ["H", 0.6667, 0.6667, 0.345], ["H", 0.6667, 0.1667, 0.345], ["H", 0.8333, 0.5, 0.345], ["H", 0.0, 0.8333, 0.345], ["H", 1.0, 0.3333, 0.345], ["Ga", 0.0091, 0.4976, 0.9982], ["Ga", 0.1708, 0.8309, 0.9993], ["Ga", 0.9977, 0.0032, 0.0007], ["Ga", 0.1738, 0.3313, 0.9973], ["Ga", 0.3376, 0.665, 0.9979], ["Ga", 0.3288, 0.1574, 0.0018], ["Ga", 0.5027, 0.495, 0.0023], ["Ga", 0.6675, 0.8352, 0.0], ["Ga", 0.5044, 0.0085, 0.0035], ["Ga", 0.6739, 0.3376, 0.9987], ["Ga", 0.8384, 0.6675, 0.9963], ["Ga", 0.8323, 0.171, 0.9998], ["N", 0.1716, 0.6651, 0.013], ["N", 0.3314, 0.9947, 0.0156], ["N", 0.166, 0.1664, 0.0145], ["N", 0.3367, 0.5004, 0.0134], ["N", 0.5007, 0.8346, 0.0131], ["N", 0.5015, 0.3258, 0.014], ["N", 0.6725, 0.6686, 0.0128], ["N", 0.8311, 0.0025, 0.0139], ["N", 0.6718, 0.1737, 0.0154], ["N", 0.8423, 0.5046, 0.0122], ["N", 0.0024, 0.8341, 0.012], ["N", 0.0058, 0.3312, 0.0126], ["Ga", 0.1674, 0.6664, 0.0552], ["Ga", 0.3322, 0.999, 0.0567], ["Ga", 0.1663, 0.1675, 0.056], ["Ga", 0.3328, 0.5, 0.0554], ["Ga", 0.4995, 0.8326, 0.0556], ["Ga", 0.5006, 0.3315, 0.0559], ["Ga", 0.6687, 0.6675, 0.0554], ["Ga", 0.8328, 0.0008, 0.0558], ["Ga", 0.6681, 0.1686, 0.0566], ["Ga", 0.835, 0.5012, 0.0548], ["Ga", 0.0001, 0.8329, 0.0549], ["Ga", 0.0013, 0.3331, 0.055], ["N", 0.0, 0.5, 0.0698], ["N", 0.1667, 0.8333, 0.0698], ["N", 0.0, 0.0, 0.0698], ["N", 0.1667, 0.3333, 0.0698], ["N", 0.3333, 0.6667, 0.0698], ["N", 0.3333, 0.1667, 0.0698], ["N", 0.5, 0.5, 0.0698], ["N", 0.6667, 0.8333, 0.0698], ["N", 0.5, 0.0, 0.0698], ["N", 0.6667, 0.3333, 0.0698], ["N", 0.8333, 0.6667, 0.0698], ["N", 0.8333, 0.1667, 0.0698], ["Ga", 0.0, 0.5, 0.1119], ["Ga", 0.1667, 0.8333, 0.1119], ["Ga", 0.0, 0.0, 0.1119], ["Ga", 0.1667, 0.3333, 0.1119], ["Ga", 0.3333, 0.6667, 0.1119], ["Ga", 0.3333, 0.1667, 0.1119], ["Ga", 0.5, 0.5, 0.1119], ["Ga", 0.6667, 0.8333, 0.1119], ["Ga", 0.5, 0.0, 0.1119], ["Ga", 0.6667, 0.3333, 0.1119], ["Ga", 0.8333, 0.6667, 0.1119], ["Ga", 0.8333, 0.1667, 0.1119], ["N", 0.1667, 0.6667, 0.1257], ["N", 0.3333, 1.0, 0.1257], ["N", 0.1667, 0.1667, 0.1257], ["N", 0.3333, 0.5, 0.1257], ["N", 0.5, 0.8333, 0.1257], ["N", 0.5, 0.3333, 0.1257], ["N", 0.6667, 0.6667, 0.1257], ["N", 0.8333, 1.0, 0.1257], ["N", 0.6667, 0.1667, 0.1257], ["N", 0.8333, 0.5, 0.1257], ["N", 0.0, 0.8333, 0.1257], ["N", 1.0, 0.3333, 0.1257], ["Ga", 0.1667, 0.6667, 0.1679], ["Ga", 0.3333, 1.0, 0.1679], ["Ga", 0.1667, 0.1667, 0.1679], ["Ga", 0.3333, 0.5, 0.1679], ["Ga", 0.5, 0.8333, 0.1679], ["Ga", 0.5, 0.3333, 0.1679], ["Ga", 0.6667, 0.6667, 0.1679], ["Ga", 0.8333, 1.0, 0.1679], ["Ga", 0.6667, 0.1667, 0.1679], ["Ga", 0.8333, 0.5, 0.1679], ["Ga", 0.0, 0.8333, 0.1679], ["Ga", 1.0, 0.3333, 0.1679], ["N", 0.0, 0.5, 0.1817], ["N", 0.1667, 0.8333, 0.1817], ["N", 0.0, 0.0, 0.1817], ["N", 0.1667, 0.3333, 0.1817], ["N", 0.3333, 0.6667, 0.1817], ["N", 0.3333, 0.1667, 0.1817], ["N", 0.5, 0.5, 0.1817], ["N", 0.6667, 0.8333, 0.1817], ["N", 0.5, 0.0, 0.1817], ["N", 0.6667, 0.3333, 0.1817], ["N", 0.8333, 0.6667, 0.1817], ["N", 0.8333, 0.1667, 0.1817], ["Ga", 0.0, 0.5, 0.2239], ["Ga", 0.1667, 0.8333, 0.2239], ["Ga", 0.0, 0.0, 0.2239], ["Ga", 0.1667, 0.3333, 0.2239], ["Ga", 0.3333, 0.6667, 0.2239], ["Ga", 0.3333, 0.1667, 0.2239], ["Ga", 0.5, 0.5, 0.2239], ["Ga", 0.6667, 0.8333, 0.2239], ["Ga", 0.5, 0.0, 0.2239], ["Ga", 0.6667, 0.3333, 0.2239], ["Ga", 0.8333, 0.6667, 0.2239], ["Ga", 0.8333, 0.1667, 0.2239], ["N", 0.1667, 0.6667, 0.2376], ["N", 0.3333, 1.0, 0.2376], ["N", 0.1667, 0.1667, 0.2376], ["N", 0.3333, 0.5, 0.2376], ["N", 0.5, 0.8333, 0.2376], ["N", 0.5, 0.3333, 0.2376], ["N", 0.6667, 0.6667, 0.2376], ["N", 0.8333, 1.0, 0.2376], ["N", 0.6667, 0.1667, 0.2376], ["N", 0.8333, 0.5, 0.2376], ["N", 0.0, 0.8333, 0.2376], ["N", 1.0, 0.3333, 0.2376], ["H", 0.3333, 1.0, 0.2596], ["H", 0.1667, 0.1667, 0.2596], ["H", 0.3333, 0.5, 0.2596], ["H", 0.5, 0.8333, 0.2596], ["H", 0.6667, 0.6667, 0.2596], ["H", 0.6667, 0.1667, 0.2596], ["H", 0.8333, 0.5, 0.2596], ["H", 0.0, 0.8333, 0.2596], ["H", 1.0, 0.3333, 0.2596], ["O", 0.1408, 0.3191, 0.6478], ["Y", 0.8565, 0.2329, 0.7962], ["O", 0.9876, 0.4063, 0.7623], ["Y", 0.5301, 0.8376, 0.6732], ["O", 0.7137, 0.7264, 0.894], ["O", 0.1675, 0.6217, 0.8411], ["Y", 0.917, 0.8488, 0.6831], ["Y", 0.1183, 0.9674, 0.9385], ["O", 0.8327, 0.9555, 0.7079], ["Y", 0.1774, 0.5113, 0.6745], ["Y", 0.2464, 0.8732, 0.6805], ["O", 0.9744, 0.0035, 0.9612], ["Al", 0.6431, 0.2985, 0.8864], ["Al", 0.822, 0.6911, 0.787], ["O", 0.1846, 0.8327, 0.959], ["O", 0.7193, 0.0018, 0.8049], ["O", 0.885, 0.7398, 0.7515], ["Y", 0.3907, 0.3046, 0.9362], ["Y", 0.5434, 0.9606, 0.8724], ["Y", 0.1266, 0.9029, 0.755], ["O", 0.1886, 0.9476, 0.6409], ["O", 0.719, 0.9371, 0.8603], ["O", 0.6577, 0.0696, 0.6932], ["Al", 0.0359, 0.8597, 0.8283], ["O", 0.4284, 0.4952, 0.9095], ["Y", 0.9979, 0.4093, 0.8631], ["O", 0.5042, 0.0446, 0.9649], ["O", 0.317, 0.6279, 0.7959], ["O", 0.2064, 0.2183, 0.7055], ["Y", 0.8126, 0.0195, 0.9353], ["O", 0.004, 0.4785, 0.6434], ["Y", 0.3092, 0.0684, 0.8691], ["O", 0.2872, 0.1231, 0.9633], ["Al", 0.3585, 0.2116, 0.7166], ["O", 0.1218, 0.9831, 0.8002], ["O", 0.763, 0.6254, 0.6944], ["O", 0.4006, 0.8561, 0.7098], ["O", 0.1761, 0.7452, 0.764], ["O", 0.7708, 0.389, 0.7161], ["O", 0.2795, 0.3515, 0.7743], ["O", 0.6706, 0.801, 0.6453], ["O", 0.7679, 0.158, 0.7477], ["O", 0.5232, 0.4756, 0.9641], ["O", 0.3489, 0.6713, 0.9572], ["Y", 0.382, 0.8666, 0.9387], ["Y", 0.2058, 0.4857, 0.9291], ["Al", 0.367, 0.7099, 0.8316], ["O", 0.6795, 0.5149, 0.7851], ["Y", 0.5292, 0.5469, 0.8676], ["O", 0.9843, 0.1253, 0.7708], ["Y", 0.6335, 0.352, 0.8221], ["O", 0.7433, 0.792, 0.7919], ["Al", 0.556, 0.9953, 0.799], ["O", 0.5243, 0.9132, 0.7645], ["O", 0.5369, 0.6975, 0.831], ["O", 0.2101, 0.3403, 0.9582], ["O", 0.8164, 0.3488, 0.8958], ["O", 0.0954, 0.3166, 0.8925], ["O", 0.6103, 0.173, 0.7955], ["O", 0.5314, 0.6387, 0.7477], ["Al", 0.8268, 0.8791, 0.8757], ["Y", 0.5992, 0.1765, 0.6632], ["O", 0.8626, 0.4057, 0.823], ["O", 0.5377, 0.2293, 0.917], ["Y", 0.0697, 0.5822, 0.7978], ["O", 0.2689, 0.5148, 0.7214], ["O", 0.6487, 0.4407, 0.8685], ["O", 0.1619, 0.1328, 0.8529], ["O", 0.7103, 0.3446, 0.9593], ["Al", 0.6398, 0.1728, 0.9426], ["O", 0.9588, 0.7022, 0.8078], ["Y", 0.8953, 0.5108, 0.9325], ["O", 0.6673, 0.8357, 0.9595], ["Y", 0.8874, 0.1335, 0.6777], ["O", 0.6829, 0.3858, 0.644], ["O", 0.9836, 0.323, 0.7045], ["O", 0.3149, 0.9044, 0.8964], ["Y", 0.8849, 0.5263, 0.6733], ["O", 0.6198, 0.0265, 0.9169], ["O", 0.3549, 0.0956, 0.7426], ["Al", 0.8725, 0.3257, 0.7322], ["O", 0.0375, 0.4912, 0.9586], ["O", 0.9909, 0.0286, 0.6497], ["O", 0.4246, 0.3947, 0.6398], ["O", 0.7975, 0.167, 0.9603], ["O", 0.4722, 0.9751, 0.644], ["Y", 0.6373, 0.6518, 0.9379], ["O", 0.4406, 0.8958, 0.826], ["Y", 0.1529, 0.1994, 0.8085], ["Y", 0.7804, 0.9497, 0.7559], ["O", 0.0956, 0.5978, 0.8988], ["O", 0.8791, 0.8554, 0.8414], ["O", 0.0985, 0.6525, 0.6878], ["O", 0.3771, 0.7349, 0.8716], ["O", 0.0294, 0.2889, 0.8264], ["Y", 0.6165, 0.5755, 0.6587], ["O", 0.3324, 0.6845, 0.6471], ["O", 0.2297, 0.14, 0.9059], ["O", 0.1431, 0.8516, 0.8559], ["O", 0.4793, 0.3966, 0.7192], ["O", 0.9515, 0.0086, 0.8985], ["Y", 0.7021, 0.5293, 0.7358], ["O", 0.1073, 0.9131, 0.7057], ["O", 0.4499, 0.3975, 0.828], ["O", 0.402, 0.1489, 0.6845], ["O", 0.8379, 0.661, 0.9549], ["O", 0.8581, 0.6814, 0.6442], ["O", 0.7836, 0.1643, 0.6426], ["Al", 0.1047, 0.166, 0.8856], ["Y", 0.5411, 0.0658, 0.7336], ["Y", 0.2302, 0.1833, 0.6596], ["O", 0.5468, 0.1643, 0.8597], ["Al", 0.7152, 0.8583, 0.8248], ["O", 0.4922, 0.6265, 0.6866], ["Y", 0.3431, 0.7134, 0.7499], ["Al", 0.4374, 0.5339, 0.7186], ["Y", 0.4685, 0.5375, 0.7923], ["Y", 0.1263, 0.3025, 0.7416], ["Al", 0.2063, 0.7377, 0.8742]]}, "definitions": "The barrier for holes is the channel's valence edge less the insulator's, and that for electrons is the insulator's conduction edge less the channel's. By our own rule, the glass's valence edge passes over one filled level for every 20 anions, which in oxides usually puts it 0.2 to 0.7 eV under the highest, and with nitrogen can put it further. Its conduction edge passes over up to as many empty levels that are spread over fewer than ten atoms.", "run_times": ["r²SCAN and HSE06 on the channel's crystal (4 atoms): 11 s on 16 vCPUs (Intel Xeon).", "melt, quench and vibrations of the glass with PET-MAD, 6 runs (100 atoms): 963 to 3,438 s each on 4 vCPUs (AMD EPYC, Intel Xeon).", "r²SCAN relaxation of the glass in the DFT code, 6 runs (100 atoms): 77 to 180 s each on 16 vCPUs (AMD EPYC, Intel Xeon).", "levels of the glass in the DFT code, once with HSE06 and twice with dielectric-dependent PBE0, 6 runs (100 atoms): 174 to 291 s each on 16 vCPUs (AMD EPYC, Intel Xeon).", "melt and quench of the insulator on the channel with PET-MAD, 10 runs (287 atoms): 664 to 2,624 s each on 16 vCPUs (AMD EPYC, Intel Xeon).", "r²SCAN relaxation of the stack in the DFT code, 10 runs (377 atoms): 373 to 701 s each on 16 vCPUs (AMD EPYC, Intel Xeon)."]}